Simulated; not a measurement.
{"formula": "Sr3NiInO6", "space_group": "C2/c", "property": "a calculation that gave no result", "of": {"calculation": "magnetocrystalline anisotropy", "settings": {"functional": "r2SCAN", "self-consistent": false}}, "method": {"name": "magnetocrystalline anisotropy, for the crystal as relaxed in r²SCAN+U (U = 2.4 eV on Ni)", "program": "dft"}, "notes": ["The remaining notes are on the crystal's structure and ground state.", "In our tests on oxides, the gap in r²SCAN with a U missed measured ones by 0.5 eV on average, and was about as often too wide as too narrow.", "r²SCAN+U can choose the wrong magnetic order, or give one to a crystal that really has none."], "caution": "The crystal's structure or ground state is in some doubt; see the notes after the results.", "structure": {"cell": {"a": 9.063, "b": 9.616, "c": 6.85, "beta": 92.45}, "sites": [["Sr", "4e", 0, 0.1192, 0.25], ["Sr", "8f", 0.1865, 0.4333, 0.3794], ["Ni", "4c", 0.25, 0.25, 0], ["In", "4e", 0, 0.7446, 0.25], ["O", "8f", 0.0696, 0.3469, 0.0451], ["O", "8f", 0.1258, 0.0929, 0.9136], ["O", "8f", 0.2221, 0.3214, 0.7048]], "relaxed_in": "r²SCAN+U (U = 2.4 eV on Ni)", "starting_structure": "a calculated one from the Alexandria database"}, "ground_state": {"method": "r²SCAN+U", "program": "dft", "energy_above_hull_meV_per_atom": 0, "magnetic_order": "ferromagnetic", "kind_of_order_is_decided_in_this_method": false}, "notes_on_the_results": {"notes": ["The anisotropy is not settled, since second variation couldn't be solved, and self-consistent runs alone aren't made for an order of so low a symmetry. The finest k-mesh has 48 points, with a smearing of 0.05 eV.", "The remaining notes are on the crystal's structure and ground state.", "The magnetic order is undecided, since the lowest states are too close to rank with confidence.", "The gap depends on the order: in r²SCAN+U and on the same k-points, another state, with opposed spins and no net moment, has a gap that is 0.17 eV wider."]}, "run_times": {"this_calculation": ["r²SCAN single point with force-theorem magnetic anisotropy, stopped by an error (22 atoms, 48 k-points, spin-polarised): 52 s on 16 vCPUs (AMD EPYC).", "r²SCAN single point (22 atoms, 48 k-points, spin-polarised): 26 s on 16 vCPUs (AMD EPYC).", "pymatgen, Ewald sums of magnetic dipoles: 1 s on 4 vCPUs (AMD EPYC).", "Together these used 21 vCPU-minutes."]}}